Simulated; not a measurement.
{"material": "amorphous SiO₂/largely crystalline HfO₂ with an oxide layer of 75% Dy and 25% Sm", "family": "dipole layers between amorphous silica and largely crystalline hafnia", "design": {"dopant": "Dy", "codopant": "Sm", "share": 25}, "added_cations_1e14_per_cm2": {"Dy": 5.44, "Sm": 1.81}, "method": "Learned potentials made this structure. NEP89 quenched the two films, and PET-MAD relaxed them, and then, with every mass set to 25 u, melted the middle of the stack at 5000 K, held it at 3200 K for 4.5 ps, cooled it to 1400 K in 9 ps and then to 100 K, and relaxed it. r²SCAN in our DFT code at 500 eV (PAW, Γ point, dipole correction) then relaxed it for up to 12 steps, towards 0.12 eV/Å. Atoms tagged 0 stayed where the potentials put them, and those tagged 2 moved as one body. The undoped stacks' and crystalline oxides' values were calculated beforehand in our DFT code, with the same PAW files. A threshold shift is the vacuum step of a blank, which is the same stack with a layer of HfO₂, less this stack's. The learned potential is poor for open 4f shells, so it melted Y in place of Dy, and only the DFT relaxation tells the two apart. There Dy is trivalent, with its 4f electrons held in the core, so their levels are left out of the gap. The learned potential is poor for open 4f shells, so it melted Y in place of Sm, and only the DFT relaxation tells the two apart. There Sm is trivalent, with its 4f electrons held in the core, so their levels are left out of the gap.", "check_against_measurements": "This method missed its check: for six elements, differences between mean shifts were 0.32 V off, where 0.25 was allowed and predicting no change gives 0.44. That supports a large change's direction, and not its size. The other quantities are unchecked. Measured with Dy alone, in other stacks: about −0.25 V from a 1 nm cap, of which an unknown share reached the interface (Van Elshocht et al., Journal of Vacuum Science and Technology B 27, 209, 2009). No measured shift was compared for Sm.", "limits": "There is no silicon channel, gate metal or fixed charge, and the layer was put at the interface by hand. The potentials have no explicit long-range electrostatics. PET-MAD's energies favour large dipoles more than r²SCAN's do, so it probably exaggerates differences between layers. The slab's free faces can set its gap. The melt's height is fixed by an assumed volume for each oxide, which the added thickness mostly repeats.", "note": "This is one small glass. Its step scatters from glass to glass by 0.6 to 1.2 V, depending on the layer, so only the mean of many is a prediction. A state's shares are as our DFT code divides it among the atoms, and another division would give other shares.", "caution": "Some of these results are doubtful; see the notes after them.", "zero_of_the_shifts": "The blank only adds HfO₂ to HfO₂, which should shift nothing, yet its vacuum step lies 0.26 ± 0.05 V from that of the stack with no layer, for an unknown cause. So the zero of these shifts is unsure by about that much, and those from the blank were mostly more negative than the measured ones.", "threshold_shift_of_all_cells_V": {"mean": -0.396, "standard_error": 0.062, "cells": 128, "mean_from_the_stack_with_no_layer": -0.131}, "r2SCAN": {"vacuum_step_hafnia_less_silica_eV": -1.506, "slab_gap_eV": 3.897, "highest_filled_state_shares": {"Si": 0.01, "O": 0.94, "Hf": 0.04, "Sm": 0.0, "Dy": 0.01}, "lowest_empty_state_shares": {"Si": 0.01, "O": 0.5, "Hf": 0.17, "Sm": 0.29, "Dy": 0.02}, "threshold_shift_V": -0.411, "largest_force_left_eV_per_angstrom": 0.074, "dopants": {"Dy": {"effective_coordination_number": 5.48, "oxygen_bond_angstrom": 2.293, "share_of_its_oxygens_on_Si": 0.36, "share_of_its_oxygens_on_Hf": 0.6}, "Sm": {"effective_coordination_number": 4.77, "oxygen_bond_angstrom": 2.307, "share_of_its_oxygens_on_Si": 0.3, "share_of_its_oxygens_on_Hf": 0.6}}, "Si_O_Si_bridges": 44, "oxygens_on_one_Si": 8, "O_O_bonds": 0}, "structure_from_the_learned_potentials": {"cell_angstrom": [10.5, 10.5, 29.0], "elements": "Si Si O O Si O Si O O O O O Si O O O Si O O O O Si O O Si O O O O O Si O O O O O O Si O O Si O O O Si O O O O O O Si O Si O O O Si O Si Si O Si Si Si Si Si O Si O Si O O O O Hf O Hf O O Hf O O Hf Hf Hf O Hf Hf O Hf O O O O O O O O Hf Hf O O O Hf Hf O Hf O O O O O Hf O O Hf Hf O O O Hf O O O O O Hf O O O Hf Hf O O O O Hf Hf Hf O O O O O Sm O O Sm O Dy O Dy O O Dy Dy O O Dy O Dy O O", "tags": "11101100101010010100111100111001100011101110011100100000011110100000011022212222111112112111122221212221221222112112221111211121112221221121212111111111111111111111", "positions_angstrom": [[8.522, 8.297, 11.093], [9.462, 3.69, 11.481], [9.534, 7.74, 9.943], [8.092, 8.083, 7.723], [0.126, 2.552, 9.043], [8.336, 9.905, 10.918], [3.524, 4.917, 7.748], [3.116, 3.634, 6.804], [2.298, 0.115, 10.318], [4.098, 6.416, 5.257], [4.036, 3.696, 11.496], [0.769, 2.7, 5.827], [3.11, 2.634, 12.292], [2.774, 8.664, 6.226], [2.64, 6.227, 7.389], [7.879, 1.597, 9.47], [5.498, 5.743, 5.889], [10.406, 3.724, 10.16], [1.29, 6.825, 5.301], [4.812, 10.078, 5.821], [3.125, 8.174, 10.373], [4.405, 4.968, 10.615], [10.028, 4.348, 12.84], [4.083, 1.323, 12.104], [6.309, 0.128, 6.015], [5.06, 5.32, 7.395], [8.931, 9.267, 14.911], [4.326, 6.252, 11.622], [3.41, 4.807, 9.347], [6.863, 2.955, 7.458], [2.055, 2.389, 6.784], [5.331, 1.896, 9.542], [9.526, 2.199, 17.701], [10.346, 6.828, 7.642], [1.585, 2.335, 8.342], [8.13, 5.674, 8.736], [1.678, 2.233, 11.653], [8.072, 1.022, 10.979], [6.622, 1.116, 11.729], [6.619, 6.899, 5.833], [1.088, 0.786, 11.114], [10.482, 1.167, 9.928], [9.005, 8.117, 12.64], [3.594, 10.123, 8.256], [2.75, 7.057, 5.996], [8.161, 4.641, 11.205], [5.913, 5.001, 10.058], [4.902, 10.018, 10.479], [6.418, 1.572, 5.256], [9.166, 7.465, 5.401], [0.589, 10.381, 12.318], [3.431, 10.082, 6.649], [10.021, 4.987, 5.89], [7.791, 7.989, 6.115], [2.642, 0.963, 6.286], [6.151, 4.342, 5.281], [6.517, 0.387, 7.6], [3.173, 7.451, 11.867], [7.297, 7.173, 10.866], [3.461, 9.656, 9.814], [5.21, 1.029, 10.958], [9.66, 3.036, 7.811], [7.368, 5.636, 10.213], [9.029, 7.041, 8.562], [10.364, 6.546, 6.031], [6.956, 3.012, 5.825], [6.589, 1.735, 8.485], [8.534, 3.008, 5.428], [9.867, 3.431, 6.236], [8.951, 2.145, 11.806], [8.045, 8.279, 14.002], [7.341, 9.453, 5.562], [5.997, 7.42, 23.738], [8.389, 9.169, 21.731], [3.189, 0.419, 23.686], [5.59, 4.145, 18.373], [5.668, 2.17, 21.927], [9.806, 0.416, 22.216], [5.996, 0.42, 23.739], [3.14, 9.17, 21.729], [0.254, 7.415, 18.395], [4.802, 2.146, 18.291], [2.214, 2.242, 17.374], [3.035, 2.224, 19.388], [4.745, 3.699, 14.826], [7.141, 9.169, 23.316], [9.384, 9.017, 17.938], [8.781, 2.176, 19.523], [4.555, 7.42, 22.212], [4.194, 5.737, 18.035], [2.881, 9.157, 19.623], [6.367, 0.012, 16.482], [5.01, 1.791, 14.689], [5.668, 5.669, 21.926], [3.139, 2.171, 21.729], [0.747, 0.416, 23.742], [3.139, 5.673, 21.73], [1.642, 8.797, 17.738], [8.437, 3.92, 23.69], [8.408, 5.451, 19.598], [1.893, 5.667, 23.317], [5.996, 3.921, 23.74], [0.418, 9.168, 21.929], [6.172, 4.625, 13.828], [7.142, 5.669, 23.317], [1.892, 2.167, 23.316], [1.124, 7.32, 14.939], [7.142, 2.168, 23.317], [0.747, 3.918, 23.744], [3.188, 3.919, 23.685], [6.576, 8.863, 19.011], [4.245, 7.454, 19.971], [8.389, 2.17, 21.732], [5.39, 7.464, 18.13], [2.862, 9.864, 15.473], [3.189, 7.42, 23.688], [9.805, 7.417, 22.217], [4.556, 3.92, 22.212], [4.37, 0.314, 20.105], [9.701, 3.918, 20.109], [7.314, 3.625, 19.287], [2.826, 5.674, 19.558], [0.417, 5.667, 21.93], [10.362, 4.515, 15.461], [5.136, 7.62, 16.12], [9.325, 7.428, 20.038], [0.416, 2.168, 21.932], [5.611, 0.25, 18.331], [1.864, 3.9, 19.399], [1.991, 0.438, 19.162], [0.749, 7.417, 23.741], [1.894, 9.166, 23.316], [9.805, 3.917, 22.218], [4.162, 9.268, 18.007], [8.438, 7.42, 23.691], [8.438, 0.418, 23.689], [7.519, 0.673, 18.847], [8.404, 9.331, 19.646], [4.556, 0.421, 22.214], [1.867, 0.272, 16.963], [5.667, 9.17, 21.926], [9.638, 0.398, 20.155], [8.389, 5.671, 21.732], [5.841, 4.02, 16.464], [6.707, 6.024, 18.684], [8.466, 4.723, 14.417], [3.565, 5.605, 14.869], [3.84, 8.259, 13.129], [8.696, 0.191, 16.636], [7.822, 6.749, 14.522], [4.984, 10.198, 14.689], [2.856, 3.322, 13.726], [0.617, 9.29, 14.166], [1.613, 7.427, 19.922], [1.66, 6.05, 17.725], [1.437, 5.312, 13.89], [2.839, 7.375, 16.181], [1.808, 6.72, 12.255], [6.55, 8.82, 13.729], [5.412, 6.767, 13.99], [4.313, 4.02, 20.053], [0.529, 3.923, 17.436], [9.596, 5.724, 18.061], [0.279, 0.295, 15.878]]}, "structure_after_r2SCAN": {"cell_angstrom": [10.5, 10.5, 29.0], "elements": "Si Si O O Si O Si O O O O O Si O O O Si O O O O Si O O Si O O O O O Si O O O O O O Si O O Si O O O Si O O O O O O Si O Si O O O Si O Si Si O Si Si Si Si Si O Si O Si O O O O Hf O Hf O O Hf O O Hf Hf Hf O Hf Hf O Hf O O O O O O O O Hf Hf O O O Hf Hf O Hf O O O O O Hf O O Hf Hf O O O Hf O O O O O Hf O O O Hf Hf O O O O Hf Hf Hf O O O O O Sm O O Sm O Dy O Dy O O Dy Dy O O Dy O Dy O O", "tags": "11101100101010010100111100111001100011101110011100100000011110100000011022212222111112112111122221212221221222112112221111211121112221221121212111111111111111111111", "positions_angstrom": [[8.483, 8.268, 11.053], [9.444, 3.649, 11.443], [9.529, 7.74, 9.933], [8.092, 8.083, 7.723], [0.121, 2.524, 9.021], [8.286, 9.875, 10.899], [3.524, 4.917, 7.748], [3.116, 3.634, 6.804], [2.248, -0.016, 10.306], [4.098, 6.416, 5.257], [4.002, 3.626, 11.475], [0.769, 2.7, 5.827], [3.058, 2.552, 12.235], [2.774, 8.664, 6.226], [2.64, 6.227, 7.389], [7.864, 1.594, 9.476], [5.498, 5.743, 5.889], [10.399, 3.682, 10.143], [1.29, 6.825, 5.301], [4.812, 10.078, 5.821], [3.148, 8.08, 10.267], [4.404, 4.893, 10.597], [10.051, 4.294, 12.776], [4.027, 1.239, 12.046], [6.309, 0.128, 6.015], [5.06, 5.32, 7.395], [8.924, 9.17, 14.806], [4.321, 6.189, 11.583], [3.398, 4.772, 9.339], [6.863, 2.955, 7.458], [2.055, 2.389, 6.784], [5.313, 1.869, 9.525], [9.451, 2.221, 17.513], [10.346, 6.828, 7.642], [1.585, 2.335, 8.342], [8.13, 5.674, 8.736], [1.645, 2.153, 11.571], [8.034, 0.991, 10.973], [6.58, 1.078, 11.716], [6.619, 6.899, 5.833], [1.038, 0.712, 11.044], [10.452, 1.116, 9.856], [9.001, 8.036, 12.572], [3.594, 10.123, 8.256], [2.75, 7.057, 5.996], [8.152, 4.619, 11.195], [5.912, 4.923, 10.041], [4.888, 9.964, 10.455], [6.418, 1.572, 5.256], [9.166, 7.465, 5.401], [0.476, 10.335, 12.234], [3.431, 10.082, 6.649], [10.021, 4.987, 5.89], [7.791, 7.989, 6.115], [2.642, 0.963, 6.286], [6.151, 4.342, 5.281], [6.517, 0.387, 7.6], [3.143, 7.376, 11.765], [7.258, 7.144, 10.827], [3.451, 9.59, 9.783], [5.182, 0.98, 10.92], [9.66, 3.036, 7.811], [7.35, 5.602, 10.193], [9.029, 7.041, 8.562], [10.364, 6.546, 6.031], [6.956, 3.012, 5.825], [6.589, 1.735, 8.485], [8.534, 3.008, 5.428], [9.867, 3.431, 6.236], [8.919, 2.111, 11.796], [8.01, 8.215, 13.899], [7.341, 9.453, 5.562], [5.919, 7.392, 23.522], [8.312, 9.141, 21.515], [3.112, 0.391, 23.47], [5.544, 4.125, 18.168], [5.59, 2.142, 21.711], [9.728, 0.388, 22.0], [5.919, 0.392, 23.523], [3.062, 9.143, 21.513], [0.192, 7.389, 18.19], [4.76, 2.128, 18.092], [2.177, 2.215, 17.203], [2.994, 2.189, 19.19], [4.721, 3.662, 14.664], [7.063, 9.141, 23.1], [9.322, 8.981, 17.743], [8.685, 2.158, 19.327], [4.477, 7.392, 21.996], [4.149, 5.709, 17.818], [2.803, 9.122, 19.415], [6.216, -0.045, 16.265], [5.011, 1.759, 14.507], [5.59, 5.641, 21.71], [3.061, 2.143, 21.513], [0.67, 0.388, 23.526], [3.061, 5.645, 21.514], [1.574, 8.78, 17.543], [8.36, 3.893, 23.474], [8.349, 5.429, 19.386], [1.815, 5.639, 23.101], [5.919, 3.893, 23.524], [0.34, 9.14, 21.713], [6.087, 4.595, 13.632], [7.064, 5.641, 23.101], [1.815, 2.139, 23.1], [1.102, 7.253, 14.807], [7.064, 2.141, 23.101], [0.669, 3.89, 23.528], [3.11, 3.891, 23.469], [6.504, 8.848, 18.81], [4.184, 7.422, 19.767], [8.311, 2.143, 21.516], [5.35, 7.431, 17.931], [2.793, 9.807, 15.271], [3.111, 7.392, 23.472], [9.727, 7.389, 22.001], [4.478, 3.893, 21.996], [4.295, 0.289, 19.888], [9.64, 3.889, 19.887], [7.237, 3.611, 19.113], [2.775, 5.648, 19.354], [0.339, 5.64, 21.714], [10.4, 4.496, 15.356], [5.108, 7.591, 15.931], [9.26, 7.4, 19.828], [0.339, 2.14, 21.716], [5.527, 0.209, 18.111], [1.827, 3.87, 19.239], [1.922, 0.413, 18.974], [0.671, 7.389, 23.525], [1.816, 9.138, 23.1], [9.727, 3.889, 22.002], [4.079, 9.212, 17.8], [8.36, 7.392, 23.475], [8.36, 0.39, 23.473], [7.44, 0.65, 18.615], [8.335, 9.305, 19.432], [4.479, 0.393, 21.998], [1.831, 0.248, 16.771], [5.59, 9.142, 21.71], [9.55, 0.377, 19.939], [8.311, 5.644, 21.516], [5.898, 3.959, 16.27], [6.67, 5.995, 18.447], [8.404, 4.625, 14.358], [3.554, 5.558, 14.731], [3.791, 8.226, 13.007], [8.588, 0.228, 16.425], [7.742, 6.704, 14.434], [4.899, 10.148, 14.442], [2.786, 3.224, 13.669], [0.597, 9.236, 14.062], [1.538, 7.402, 19.73], [1.62, 6.018, 17.561], [1.42, 5.246, 13.796], [2.816, 7.33, 16.033], [1.786, 6.633, 12.126], [6.538, 8.784, 13.576], [5.374, 6.734, 13.843], [4.268, 4.001, 19.846], [0.487, 3.89, 17.319], [9.539, 5.698, 17.859], [0.255, 0.291, 15.691]]}, "notes_on_the_results": {"known_limit": "Where our DFT code holds a lanthanide's 4f shell in the core, it uses pslibrary's PAW files with an added f projector. That projector was set by agreement with VASP, so a repeat in VASP isn't wholly independent. "}, "run_times": ["melt and quench of 2 cells with the learned potential PET-MAD, 64 runs (164 atoms): 2,102 to 5,793 s each on 4 vCPUs (AMD EPYC, Intel Xeon).", "r²SCAN relaxation in our DFT code, 128 runs (164 atoms): 162 to 1,256 s each on 16 vCPUs (AMD EPYC, Intel Xeon).", "HSE06 single point in our DFT code, 4 runs (164 atoms): 432 to 1,277 s each on 16 vCPUs (AMD EPYC, Intel Xeon)."]}